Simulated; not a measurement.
{"formula": "InGa3O6", "space_group": "Cm", "property": "point defect", "of": {"defect": "F on O's site", "site": ["O", "2a", 0.9924, 0, 0.6826]}, "method": {"name": "r²SCAN supercell at one k-point, searched from several starting structures in PBEsol, corrected for its size, and set against HSE06's band edges", "program": "VASP 6.6.1, with our DFT code for the band edges and the permittivity, and pydefect 0.10.1 for the correction", "known_error": "Twenty donors' levels were 0.15 eV from measured ones on average, but the seven deeper than 0.1 eV were 0.4 off and the worst 1.4; formation energies were 0.5 eV off for Schottky and Frenkel pairs, nearly all in halides, and a like calculation of neutral oxygen vacancies was 0.8 eV off."}, "notes": ["The remaining notes are on the crystal's structure and ground state.", "The gap of an oxide of Zn, Cd, In or tetravalent Sn in r²SCAN is often half the real one."], "caution": "Some of these results are doubtful; see the notes after them.", "structure": {"cell": {"a": 11.506, "b": 3.174, "c": 6.763, "beta": 109.02}, "sites": [["In", "2a", 0, 0, 0], ["Ga", "2a", 0.2506, 0, 0.656], ["Ga", "2a", 0.4943, 0, 0.5226], ["Ga", "2a", 0.7876, 0, 0.2452], ["O", "2a", 0.3602, 0, 0.9164], ["O", "2a", 0.3065, 0, 0.4133], ["O", "2a", 0.6669, 0, 0.5822], ["O", "2a", 0.6329, 0, 0.074], ["O", "2a", 0.9572, 0, 0.291], ["O", "2a", 0.9924, 0, 0.6826]], "relaxed_in": "r²SCAN", "starting_structure": "a calculated one from the Alexandria database"}, "values": {"host_band_gap_eV": 3.35, "stable_charges": [1, 0], "transition_levels": [{"charges": "+1/0", "above_valence_band_eV": 3.33, "below_conduction_band_eV": 0.02, "kind": "shallow donor"}], "formation_energy_with_fermi_level_at_valence_band_top_eV": {"+1": -3.2, "0": 0.12}, "formation_energy_with_fermi_level_in_mid_gap_eV": -1.53, "growth_for_these_energies": {"favours_the_defect": "most", "chemical_potentials_from_elements_at_0_K_eV": {"F": -3.82, "O": -3.08}, "in_equilibrium_with": ["the phases into which the crystal would decompose, in its place", "solid Ga₂O₃ from the Materials Project", "solid InGaO₃ from the Materials Project", "solid InO from Alexandria", "solid InOF from the Materials Project"]}}, "ground_state": {"method": "r²SCAN", "program": "our DFT code", "energy_above_hull_meV_per_atom": 96, "magnetic_order": "none"}, "notes_on_the_results": {"notes": ["The perfect crystal gains by a distortion that a defect or a carrier set off in another calculation, so it is probably unstable at 0 K, and these numbers are for the undistorted form.", "Charges from +1 to −1 were calculated, in a supercell of 90 atoms whose images lie 9.5 Å apart. There, at one mean-value k-point, away from Γ, VASP relaxed 13 defect structures with PBEsol, and then, with r²SCAN, the best at each charge that the defect held. A relaxation stops, often at its first step in the second functional, once it is predicted to gain under 4 meV more in the first or 8 meV in the second, and that gain is counted. One that runs out of steps may have up to 50 meV left. The size correction (after Kumagai and Oba) uses a static permittivity of 10.1 to 19.0 by axis. Of three sites it is on the one that is lowest at a charge of +1, by 0.32 and 0.65 eV in PBEsol. Its other charges were started only there, and on another site its levels may differ. Of the six sites that O has, only three were calculated.", "Aligned by the mean electrostatic potential, HSE06's valence-band top lies 0.72 eV below r²SCAN's, and its conduction-band bottom 0.29 eV above r²SCAN's, whose gap is 2.33 eV with the supercell's settings. Unless it is said below, a deep level stays put while those edges move, so its depth changes by that edge's shift.", "The level (+1/0) is shallow: no deeper state of its electron was found by a search that began in PBEsol, and a hydrogen-like model with a calculated band mass of 0.25 free-electron masses binds it by roughly 0.019 eV.", "At a charge of +1, it has 2 Ga at 2.11 Å, 1 In at 2.26 Å and 1 O at 2.50 Å, where O had 2 Ga at 1.92 Å, 1 In at 2.12 Å and 1 O at 2.54 Å.", "These energies put the crystal 96 meV per atom above its competing phases of other formulas, so it is taken as level with them, which narrows the chemical potentials' range or fixes them.", "At a charge of −1 the extra electrons spread widely from each of the search's usual starting structures that settled in PBEsol, whose conduction band lies too low. So four distorted starting structures were relaxed again at a k-point where that band lies 1.08 eV higher. The lowest structure that kept those electrons localised was relaxed in r²SCAN at the usual k-point, and kept them there too.", "With the Fermi level at the valence-band top, the formation energy is 5.06 eV at a charge of −1. By these runs that charge is never stable, and in a larger cell the defect may not keep it.", "F₂ and O₂ are taken as no richer than at 1000 K and 1 bar, and all else is at 0 K. With the Fermi level less than 3.20 eV above the valence-band top its energy is below zero, so it would form until it had pushed the Fermi level back. No growth is in equilibrium with so unstable a crystal. Its own atoms' chemical potentials are on average 0.10 eV higher than those that are used, and one element's may be many times that, which would shift the formation energies, but not the levels.", "Only the nearest neighbours are listed, so longer bonds may be left out. HSE06 often makes so wide a gap too narrow, by a few tenths of an eV or, in the widest, by over 2 eV, so levels may lie further from one edge or both than is given, and one just inside the true gap may be missed. The edges' error also passes into the formation energies of charged states, and of those with a shallow or localised carrier.", "The remaining notes are on the crystal's structure and ground state.", "The crystal's relaxation moved far from the starting structure."]}, "run_times": {"this_property": ["Our DFT code, r²SCAN single point (10 atoms, 96 k-points): 8 s on 4 vCPUs (AMD EPYC).", "Our DFT code, HSE06 single point with band energies (10 atoms, 96 k-points, bands at 3 k-points): 15 min on 16 vCPUs (AMD EPYC).", "Our DFT code, r²SCAN single point with band energies (10 atoms, 225 k-points, bands at 4 k-points): 11 s on 4 vCPUs (AMD EPYC).", "Our DFT code, r²SCAN DFPT Γ-point phonons, permittivity and Born charges with their ground state (10 atoms, 135 k-points, further k-points of its own for the field's response): 41 s on 16 vCPUs (AMD EPYC).", "pydefect, finite-size charge corrections, 13 runs: 2 to 3 s each on 4 vCPUs, summing to 27 s.", "Its runs, timed or not, include those on the perfect crystal, and any on an element, but not those behind its hull of competing phases."]}}